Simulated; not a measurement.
{"material": "amorphous SiO₂/largely crystalline HfO₂ with an oxide layer of 75% W and 25% Na", "family": "dipole layers between amorphous silica and largely crystalline hafnia", "design": {"dopant": "W", "codopant": "Na", "share": 25}, "added_cations_1e14_per_cm2": {"Na": 1.81, "W": 5.44}, "method": "Learned potentials made this structure. NEP89 quenched the two films, and PET-MAD relaxed them, and then, with every mass set to 25 u, melted the middle of the stack at 5000 K, held it at 3200 K for 4.5 ps, cooled it to 1400 K in 9 ps and then to 100 K, and relaxed it. r²SCAN at 500 eV (PAW, Γ point, dipole correction) then relaxed it for up to 12 steps, towards 0.12 eV/Å. Atoms tagged 0 stayed where the potentials put them, and those tagged 2 moved as one body. The undoped stacks' and crystalline oxides' values were calculated beforehand in the DFT code, with the same PAW files. A threshold shift is the vacuum step of a blank, which is the same stack with a layer of HfO₂, less this stack's.", "check_against_measurements": "This method missed its check: for six elements, differences between mean shifts were 0.32 V off, where 0.25 was allowed and predicting no change gives 0.44. That supports a large change's direction, and not its size. The other quantities are unchecked. No measured shift was compared for Na. No measured shift was compared for W.", "limits": "There is no silicon channel, gate metal or fixed charge, and the layer was put at the interface by hand. The potentials have no explicit long-range electrostatics. PET-MAD's energies favour large dipoles more than r²SCAN's do, so it probably exaggerates differences between layers. The slab's free faces can set its gap. The melt's height is fixed by an assumed volume for each oxide, which the added thickness mostly repeats.", "note": "This is one small glass. Its step scatters from glass to glass by 0.6 to 1.2 V, depending on the layer, so only the mean of many is a prediction. A state's shares are as the DFT code divides it among the atoms, and another division would give other shares.", "zero_of_the_shifts": "The blank only adds HfO₂ to HfO₂, which should shift nothing, yet its vacuum step lies 0.26 ± 0.05 V from that of the stack with no layer, for an unknown cause. So the zero of these shifts is unsure by about that much, and those from the blank were mostly more negative than the measured ones.", "threshold_shift_of_all_cells_V": {"mean": -0.614, "standard_error": 0.08, "cells": 126, "mean_from_the_stack_with_no_layer": -0.355}, "r2SCAN": {"vacuum_step_hafnia_less_silica_eV": 1.326, "slab_gap_eV": 2.642, "highest_filled_state_shares": {"O": 0.94, "Si": 0.0, "Hf": 0.06, "W": 0.0, "Na": 0.01}, "lowest_empty_state_shares": {"O": 0.68, "Si": 0.3, "Hf": 0.0, "W": 0.0, "Na": 0.02}, "threshold_shift_V": -3.18, "largest_force_left_eV_per_angstrom": 0.115, "dopants": {"Na": {"effective_coordination_number": 6.35, "oxygen_bond_angstrom": 2.45, "share_of_its_oxygens_on_Si": 0.5, "share_of_its_oxygens_on_Hf": 0.5}, "W": {"effective_coordination_number": 4.3, "oxygen_bond_angstrom": 1.821, "share_of_its_oxygens_on_Si": 0.08, "share_of_its_oxygens_on_Hf": 0.65}}, "Si_O_Si_bridges": 47, "oxygens_on_one_Si": 2, "O_O_bonds": 0}, "structure_from_the_learned_potentials": {"cell_angstrom": [10.5, 10.5, 30.0], "elements": "O O O O O O O O O O Si O O Si O Si O Si Si Si O O Si O Si Si O O O O O O O O O Si Si Si Si O O O O Si Si Si Si O O O O O O Si O Si Si Si O Si Si O O O Si O O O O O O O Hf O O Hf O O O Hf Hf O Hf O Hf Hf Hf Hf O Hf O O Hf O O O Hf Hf Hf O O O O O O O O O O O O Hf Hf O Hf Hf O O O Hf O O Hf O O O O O Hf O O O O O O Hf O O Hf O O O O Hf O O W Na O O O O O W W O Na O W O O W O W O O O O O O O", "tags": "000000101001100110010111001110000001011111110011010100101011101010111111111211222211112211212122112222211112221211221211111121212122122122112222111111111111111111111111111", "positions_angstrom": [[5.554, 1.892, 6.181], [6.562, 4.452, 5.673], [10.26, 9.547, 7.618], [0.335, 1.472, 8.737], [4.855, 10.169, 7.545], [3.696, 0.195, 5.205], [9.552, 4.506, 11.699], [0.95, 10.071, 5.291], [1.418, 8.896, 12.293], [6.982, 8.707, 7.646], [5.445, 3.518, 6.475], [3.036, 7.429, 13.467], [4.772, 0.848, 11.291], [2.313, 3.588, 6.109], [0.058, 5.784, 7.884], [3.607, 6.965, 9.531], [2.618, 5.13, 12.434], [0.138, 5.9, 6.269], [1.889, 1.726, 8.341], [4.253, 7.668, 12.395], [4.656, 7.613, 8.45], [2.092, 6.981, 8.934], [1.393, 7.743, 13.393], [7.999, 3.779, 9.599], [2.177, 0.62, 5.665], [10.296, 10.442, 8.947], [6.961, 4.296, 11.934], [2.091, 0.845, 11.788], [8.461, 2.091, 11.485], [8.821, 9.131, 5.588], [3.919, 3.954, 6.017], [5.776, 3.847, 8.065], [0.394, 7.495, 5.92], [2.238, 0.575, 7.273], [6.264, 9.827, 5.405], [5.718, 10.049, 11.438], [7.304, 8.705, 6.033], [3.336, 1.525, 11.015], [0.84, 5.999, 9.28], [0.333, 6.588, 12.814], [8.841, 0.011, 9.71], [6.518, 5.891, 9.983], [3.616, 7.806, 10.9], [2.832, 4.558, 10.932], [7.601, 5.665, 6.115], [6.919, 4.729, 8.869], [8.616, 0.514, 11.292], [5.075, 9.059, 12.54], [7.612, 5.646, 7.737], [3.872, 5.42, 10.008], [9.173, 5.46, 5.668], [9.974, 0.114, 12.06], [2.057, 3.175, 7.656], [10.387, 9.056, 6.076], [0.844, 9.787, 9.986], [5.102, 0.3, 6.061], [6.702, 5.868, 11.642], [5.566, 8.991, 8.411], [1.428, 4.692, 10.078], [0.962, 10.209, 11.563], [8.264, 3.63, 11.216], [7.103, 7.134, 5.578], [5.422, 6.503, 12.382], [1.957, 2.213, 5.242], [9.706, 6.122, 11.76], [1.336, 4.87, 5.759], [5.892, 9.361, 9.941], [8.143, 6.688, 11.876], [3.432, 3.109, 11.258], [10.194, 6.655, 10.264], [2.993, 1.443, 9.447], [7.257, 10.346, 11.836], [0.406, 5.518, 17.331], [1.588, 9.753, 20.832], [6.917, 3.84, 20.005], [1.367, 7.196, 23.263], [6.912, 9.692, 16.059], [6.418, 9.39, 18.933], [8.367, 5.831, 24.739], [10.118, 4.532, 24.368], [4.87, 1.947, 23.266], [4.87, 5.828, 24.735], [10.293, 5.694, 20.663], [8.31, 1.57, 21.02], [0.007, 1.422, 16.863], [6.67, 0.259, 20.677], [6.616, 9.78, 24.365], [6.62, 4.535, 24.366], [4.231, 1.346, 14.583], [4.995, 2.915, 19.292], [6.616, 8.308, 22.973], [1.71, 5.132, 18.895], [1.366, 1.946, 23.267], [8.207, 9.484, 20.791], [1.366, 8.636, 24.788], [8.365, 0.578, 24.742], [2.926, 5.796, 20.565], [10.244, 10.488, 20.671], [10.115, 9.782, 24.366], [3.118, 3.057, 22.981], [10.118, 3.058, 22.98], [8.364, 8.637, 24.785], [4.871, 3.388, 24.792], [0.746, 8.243, 14.739], [4.792, 0.666, 17.115], [1.355, 1.7, 21.191], [4.988, 9.505, 21.145], [4.864, 0.578, 24.738], [10.118, 8.307, 22.976], [3.117, 8.309, 22.976], [8.949, 8.425, 17.171], [8.367, 7.196, 23.26], [1.187, 3.084, 19.614], [8.366, 6.649, 21.027], [4.866, 7.196, 23.261], [3.118, 4.532, 24.368], [9.446, 2.571, 15.439], [1.368, 5.827, 24.736], [6.516, 1.497, 18.975], [6.443, 5.626, 20.67], [8.521, 1.027, 17.627], [0.976, 7.419, 17.097], [8.41, 8.045, 19.21], [9.996, 10.419, 15.488], [8.368, 3.389, 24.792], [3.632, 7.167, 19.079], [10.115, 5.779, 22.78], [4.826, 6.994, 21.178], [8.368, 1.945, 23.268], [4.618, 3.235, 17.353], [1.367, 3.385, 24.795], [3.11, 0.53, 22.781], [9.734, 3.844, 20.13], [3.117, 5.781, 22.781], [10.113, 0.529, 22.782], [3.091, 0.489, 20.663], [4.867, 8.636, 24.789], [6.614, 0.53, 22.781], [8.428, 2.607, 19.191], [1.339, 6.99, 21.107], [1.364, 0.577, 24.74], [6.619, 5.78, 22.778], [6.62, 3.058, 22.978], [3.116, 9.783, 24.366], [6.825, 1.902, 15.767], [7.129, 4.378, 14.665], [2.201, 4.356, 14.142], [8.233, 7.78, 9.462], [2.094, 1.686, 16.42], [3.045, 2.141, 19.335], [9.63, 6.294, 18.808], [9.273, 5.326, 16.101], [3.594, 3.741, 15.032], [6.743, 0.626, 16.951], [4.907, 8.382, 19.641], [0.896, 10.033, 17.471], [1.735, 8.437, 18.978], [1.509, 4.394, 21.158], [0.003, 8.899, 16.396], [3.733, 9.688, 19.076], [1.37, 5.328, 15.382], [8.237, 3.857, 15.87], [4.564, 4.598, 20.304], [3.846, 1.952, 16.146], [7.667, 3.695, 17.59], [0.246, 3.371, 17.659], [6.408, 6.996, 19.218], [4.94, 1.661, 21.081], [1.223, 3.014, 13.786], [10.38, 1.407, 19.146], [10.127, 8.883, 19.504]]}, "structure_after_r2SCAN": {"cell_angstrom": [10.5, 10.5, 30.0], "elements": "O O O O O O O O O O Si O O Si O Si O Si Si Si O O Si O Si Si O O O O O O O O O Si Si Si Si O O O O Si Si Si Si O O O O O O Si O Si Si Si O Si Si O O O Si O O O O O O O Hf O O Hf O O O Hf Hf O Hf O Hf Hf Hf Hf O Hf O O Hf O O O Hf Hf Hf O O O O O O O O O O O O Hf Hf O Hf Hf O O O Hf O O Hf O O O O O Hf O O O O O O Hf O O Hf O O O O Hf O O W Na O O O O O W W O Na O W O O W O W O O O O O O O", "tags": "000000101001100110010111001110000001011111110011010100101011101010111111111211222211112211212122112222211112221211221211111121212122122122112222111111111111111111111111111", "positions_angstrom": [[5.554, 1.892, 6.181], [6.562, 4.452, 5.673], [10.26, 9.547, 7.618], [0.335, 1.472, 8.737], [4.855, 10.169, 7.545], [3.696, 0.195, 5.205], [9.582, 4.439, 11.62], [0.95, 10.071, 5.291], [1.411, 8.762, 12.199], [6.982, 8.707, 7.646], [5.445, 3.518, 6.475], [3.102, 7.428, 13.462], [4.814, 0.84, 11.239], [2.313, 3.588, 6.109], [0.058, 5.784, 7.884], [3.618, 6.934, 9.501], [2.932, 5.206, 12.309], [0.138, 5.9, 6.269], [1.889, 1.726, 8.341], [4.306, 7.638, 12.388], [4.656, 7.613, 8.45], [2.092, 6.995, 8.93], [1.443, 7.648, 13.354], [7.976, 3.74, 9.578], [2.177, 0.62, 5.665], [10.296, 10.442, 8.947], [6.968, 4.254, 11.921], [2.147, 0.752, 11.781], [8.467, 2.049, 11.453], [8.821, 9.131, 5.588], [3.919, 3.954, 6.017], [5.776, 3.847, 8.065], [0.394, 7.495, 5.92], [2.238, 0.575, 7.273], [6.264, 9.827, 5.405], [5.747, 10.042, 11.437], [7.304, 8.705, 6.033], [3.356, 1.481, 10.998], [0.848, 6.004, 9.286], [0.443, 6.444, 12.769], [8.849, -0.017, 9.712], [6.56, 5.885, 10.002], [3.677, 7.725, 10.889], [2.92, 4.543, 10.843], [7.601, 5.665, 6.115], [6.919, 4.729, 8.869], [8.647, 0.477, 11.304], [5.084, 9.054, 12.517], [7.612, 5.646, 7.737], [3.916, 5.363, 9.832], [9.173, 5.46, 5.668], [10.014, 0.073, 12.045], [2.057, 3.175, 7.656], [10.387, 9.056, 6.076], [0.861, 9.779, 9.957], [5.102, 0.3, 6.061], [6.766, 5.838, 11.67], [5.566, 8.991, 8.411], [1.468, 4.705, 10.074], [0.998, 10.132, 11.554], [8.266, 3.59, 11.198], [7.103, 7.134, 5.578], [5.502, 6.505, 12.399], [1.957, 2.213, 5.242], [9.756, 6.044, 11.767], [1.336, 4.87, 5.759], [5.914, 9.352, 9.935], [8.207, 6.641, 11.895], [3.445, 3.072, 11.178], [10.199, 6.634, 10.266], [2.988, 1.399, 9.432], [7.293, 10.292, 11.835], [1.187, 5.73, 17.298], [2.406, 9.935, 20.742], [7.724, 4.012, 19.917], [2.183, 7.373, 23.182], [7.757, 9.927, 15.916], [7.257, 9.554, 18.891], [9.182, 6.007, 24.658], [10.933, 4.708, 24.286], [5.685, 2.124, 23.185], [5.685, 6.004, 24.654], [11.118, 5.874, 20.596], [9.118, 1.761, 20.909], [0.863, 1.605, 16.791], [7.479, 0.456, 20.601], [7.431, 9.956, 24.284], [7.435, 4.711, 24.285], [5.045, 1.569, 14.42], [5.802, 3.094, 19.198], [7.431, 8.484, 22.892], [2.508, 5.354, 18.82], [2.182, 2.122, 23.186], [9.018, 9.684, 20.779], [2.181, 8.813, 24.707], [9.18, 0.755, 24.661], [3.743, 5.99, 20.494], [11.063, 10.685, 20.595], [10.93, 9.958, 24.285], [3.934, 3.234, 22.9], [10.933, 3.234, 22.898], [9.18, 8.814, 24.704], [5.686, 3.564, 24.711], [0.752, 8.142, 14.664], [5.622, 0.817, 16.952], [2.158, 1.879, 21.096], [5.795, 9.67, 21.079], [5.679, 0.755, 24.656], [10.933, 8.484, 22.895], [3.932, 8.485, 22.894], [9.646, 8.669, 17.185], [9.182, 7.372, 23.179], [2.014, 3.27, 19.529], [9.172, 6.831, 20.95], [5.682, 7.372, 23.18], [3.934, 4.708, 24.287], [10.265, 2.769, 15.374], [2.183, 6.003, 24.655], [7.316, 1.66, 18.852], [7.24, 5.791, 20.593], [9.34, 1.233, 17.509], [1.772, 7.639, 16.918], [9.186, 8.25, 19.239], [10.867, 10.601, 15.375], [9.183, 3.565, 24.711], [4.45, 7.358, 18.988], [10.93, 5.955, 22.699], [5.63, 7.174, 21.092], [9.183, 2.121, 23.186], [5.444, 3.403, 17.233], [2.182, 3.562, 24.714], [3.925, 0.706, 22.7], [10.558, 4.036, 20.01], [3.933, 5.957, 22.7], [10.928, 0.706, 22.701], [3.898, 0.667, 20.583], [5.682, 8.812, 24.708], [7.43, 0.706, 22.7], [9.237, 2.812, 19.099], [2.155, 7.173, 21.022], [2.18, 0.754, 24.659], [7.434, 5.956, 22.697], [7.435, 3.235, 22.897], [3.931, 9.959, 24.285], [7.638, 2.119, 15.615], [8.049, 4.574, 14.443], [2.873, 4.426, 14.084], [8.206, 7.833, 9.609], [2.956, 1.857, 16.313], [3.865, 2.32, 19.245], [10.448, 6.497, 18.743], [10.044, 5.516, 16.063], [4.376, 3.96, 14.874], [7.585, 0.855, 16.819], [5.718, 8.564, 19.567], [1.63, 10.216, 17.412], [2.55, 8.645, 18.858], [2.333, 4.576, 21.068], [0.668, 9.076, 16.367], [4.577, 9.894, 18.992], [2.038, 5.398, 15.299], [9.05, 4.046, 15.755], [5.376, 4.789, 20.179], [4.701, 2.127, 16.017], [8.454, 3.856, 17.472], [1.126, 3.56, 17.556], [7.206, 7.155, 19.146], [5.768, 1.843, 20.976], [1.996, 2.994, 13.826], [11.194, 1.605, 19.044], [10.928, 9.068, 19.454]]}, "run_times": ["melt and quench of 2 cells with the learned potential PET-MAD, 64 runs (171 atoms): 2,325 to 6,696 s each on 4 vCPUs (AMD EPYC, Intel Xeon).", "r²SCAN relaxation, 127 runs (171 atoms): 141 to 1,203 s each on 16 vCPUs (AMD EPYC, Intel Xeon).", "HSE06 single point, 4 runs (171 atoms): 728 to 1,085 s each on 16 vCPUs (AMD EPYC, Intel Xeon)."]}